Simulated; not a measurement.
{"formula": "Cs2SrU2O7", "space_group": "I4/mmm", "property": "magnetic ordering temperature, exchange couplings and magnons", "method": {"name": "r²SCAN+U (U = 1 eV on uranium) fit to collinear orders' energies, with a classical Monte Carlo", "program": "The DFT code and UppASD 6.0.2", "known_error": "Our tests had too few crystals with such spins to give its error."}, "notes": ["The couplings are from the energies of collinear orders, with the relaxed crystal held. 13 runs were made, in cells of up to 24 atoms. The k-meshes have 24 to 49 points.", "The Curie–Weiss temperature is much rougher than an ordering temperature, and can have the wrong sign where couplings compete.", "With the same couplings, quantum spins S would have mean-field and Curie–Weiss temperatures (S + 1)/S times as large as these classical ones.", "With a U the couplings and magnons may still be too strong. Classical spins order too low, which can hide that in the temperature.", "The remaining notes are on the crystal's structure and ground state.", "The ground state's moments on uranium are the spins alone, without the orbital moments that spin–orbit coupling brings. The real moments on uranium, and their order, may be quite different, or they may vanish.", "In our tests on UO₂, CeO₂ and CeF₃, the gap in r²SCAN+U was about 1 to 3 eV too narrow (against the measured gaps in Chen and Kaltsoyannis, J. Phys. Chem. C 126, 11426, 2022; Lukens et al., Chemical Science, 2023; and Itoh et al., Journal of Luminescence, 2009).", "With spin–orbit coupling a gap in r²SCAN+U is usually too narrow, so it needn't be nearer the real one than the gap without.", "r²SCAN+U can choose the wrong magnetic order, or give one to a crystal that really has none."], "caution": "Some of these results are doubtful; see the notes after them.", "values": {"neel_temperature_K": null}, "structure": {"cell": {"a": 4.373, "c": 23.677}, "sites": [["Cs", "4e", 0, 0, 0.1929], ["Sr", "2a", 0, 0, 0], ["U", "4e", 0, 0, 0.4097], ["O", "2b", 0, 0, 0.5], ["O", "4e", 0, 0, 0.3255], ["O", "8g", 0, 0.5, 0.0788]], "relaxed_in": "r²SCAN+U (U = 1 eV on uranium)", "starting_structure": "a calculated one from the Alexandria database"}, "ground_state": {"method": "r²SCAN+U", "program": "dft", "energy_above_hull_meV_per_atom": 0, "magnetic_order": "antiferromagnetic"}, "notes_on_the_results": {"notes": ["Because of the f moments of U, none of the figures below is given as a value.", "They are fitted to E = −Σ J e·e over pairs of unit vectors, so a positive J favours parallel spins. There are 6 couplings, out to 8.2 Å, which take in those of longer bonds. The fit misses the energies by 0.00 meV per spin, where those energies span 8.3 meV per spin. The spins are U 1.0 μB, by the orders' net moments. Spin–orbit coupling is left out, and the functional describes the f moments of U badly, so what follows may be far from the truth.", "The chief couplings in meV, each with the first atom's number of such neighbours and how their spins lie: U–U −4.16 (1 at 4.27 Å, opposed), −1.04 (4 at 4.37 Å, opposed), −0.02 (4 at 6.11 Å, parallel), 0.00 (4 at 6.18 Å, parallel), 0.00 (4 at 7.52 Å, opposed), +0.01 (4 at 8.17 Å, half opposed).", "All of one atom's couplings add up to: U +8.25 meV. In such a sum each counts as positive where it favours this order. In the model, parallel spins lie 8.3 meV per spin above this order, with the structure held.", "In the model this order is stable against every small turn, so no spiral, canting or other order lies lower.", "In a classical Monte Carlo (UppASD) it orders at 12 K, against 32 K in mean field. In one direction its order has next to no stiffness, since its layers or chains are hardly coupled or since couplings cancel, and a lone layer or chain of such spins never quite orders. So the Monte Carlo's figure is only an estimate: the temperature at which the order spreads across the finite sample that was simulated, or across one of its layers. Whether and where the real crystal orders would depend on its anisotropy and on quantum fluctuations, which are left out. The Curie–Weiss temperature is −32 K for these classical spins.", "Magnons, by UppASD's linear spin-wave theory without anisotropy: their band is 16 meV wide, and long waves travel at 5.5 km/s in the fastest direction. The long waves' speed in the slowest direction couldn't be settled."]}, "run_times": {"this_property": ["r²SCAN+U single point, 9 runs (spin-polarised): from 27 s (12 atoms, 49 k-points) to 2.7 min (24 atoms, 24 k-points) on 4 vCPUs (Intel Xeon), summing to 13 min.", "r²SCAN+U single point, 4 runs (24 atoms, 36 k-points, spin-polarised): 12 to 56 s each on 16 vCPUs, summing to 2.1 min.", "UppASD, classical Heisenberg Monte Carlo temperature scan with the model's ground state and spin waves (4 spins and 42 couplings per cell, supercells of some thousands of spins): 29 s on 16 vCPUs (Intel Xeon).", "Together these used 92 vCPU-minutes."]}}